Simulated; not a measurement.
{"formula": "Ag4CuF7", "space_group": "P-1", "property": "magnetic ground state among collinear orders", "method": {"name": "r²SCAN+U (U = 3 eV on Cu)", "program": "dft", "known_error": "It can choose the wrong order, or give one to a crystal that really has none, and on three antiferromagnets of divalent Cu in our tests, r²SCAN with a U made the strongest coupling 1.3 to 1.9 times the measured one. Its competing phases and elements may have used any of our builds. Put on one zero, their energies agreed within 0.13 meV per atom in nine of ten, but about one magnetic run in fifty ended in another state."}, "notes": ["The moments are spins alone, and a site's is that within a sphere whose radius is about 0.4 of its atom's shortest bond.", "A label such as Ag2 counts that element's sites, in the structure's order.", "Where Cu is beyond divalent, the gap and the moments can be false: r²SCAN with a U gave both to LaCuO₃, whose films are paramagnetic metals (Wang et al., arXiv:2504.07369, 2025).", "With a U, an order of the d orbitals can distort a crystal far more than it really does."], "caution": "Some of these results are doubtful; see the notes after them.", "values": {"magnetic_order": "ferrimagnetic", "kind_of_order_is_decided_in_this_method": false, "net_moment_μB_per_formula_unit": 0.0, "site_moments_μB": {"Ag2": [0.48, -0.48], "Cu1": 0.78, "Cu2": -0.77, "F5": -0.05, "F3": 0.05, "F2": [0.09, -0.09], "F6": [0.09, -0.09], "F1": [0.09, -0.09], "F7": [0.09, -0.09]}, "list_of_orders_from_another_structure_or_filling": [{"order": "spins opposed in none of the Ag–Ag pairs at 3.49 Å, half of the Ag–Cu pairs at 3.67 Å, all of the Cu–Cu pairs at 3.74 Å, none of the Ag–Ag pairs at 3.91 Å and all of the Cu–Cu pairs at 5.43 Å", "energy_meV_per_magnetic_atom": -19.9}, {"order": "spins opposed in all of the Cu–Cu pairs at 3.74 Å and all at 5.43 Å (no moment on Ag)", "energy_meV_per_magnetic_atom": -13.3}, {"order": "spins opposed in all of the Cu–Cu pairs at 3.74 Å and none at 5.43 Å (no moment on Ag)", "energy_meV_per_magnetic_atom": -13.2}, {"order": "parallel spins", "energy_meV_per_magnetic_atom": 0}]}, "structure": {"cell": {"a": 6.687, "b": 6.792, "c": 8.63, "alpha": 67.7, "beta": 79.32, "gamma": 66}, "sites": [["Ag", "2i", 0.0021, 0.5427, 0.8265], ["Ag", "2i", 0.2298, 0.9338, 0.6081], ["Ag", "2i", 0.2779, 0.5243, 0.4192], ["Ag", "2i", 0.443, 0.8781, 0.1699], ["Cu", "1a", 0, 0, 0], ["Cu", "1e", 0.5, 0.5, 0], ["F", "2i", 0.0465, 0.2831, 0.4728], ["F", "2i", 0.0488, 0.0566, 0.2255], ["F", "2i", 0.1866, 0.1477, 0.8631], ["F", "2i", 0.2431, 0.7018, 0.0831], ["F", "2i", 0.3694, 0.2811, 0.083], ["F", "2i", 0.3755, 0.5713, 0.7357], ["F", "2i", 0.4911, 0.8522, 0.4346]], "relaxed_in": "r²SCAN+U (U = 3 eV on Cu)", "starting_structure": "a calculated one from the Alexandria database"}, "ground_state": {"method": "r²SCAN+U", "program": "dft", "energy_above_hull_meV_per_atom": 22}, "notes_on_the_results": {"notes": ["By their coarse meshes of k-points, the list's energies can be several meV off.", "The runs in the list of orders had another structure, spin state or filling of the orbitals than the ground state, so their energies don't measure the coupling of its spins.", "The crystal's relaxation began in space group C2/m with 12 atoms in the primitive cell, and didn't keep that symmetry.", "The magnetic order is undecided, since the orders that were compared may have ended in different structures or states. The values are for the one that ends lowest. Its opposed Ag and Cu moments are equal, as in an antiferromagnet, and it counts as ferrimagnetic only because no symmetry relates their sites. Spins are opposed in all of the Ag2–Ag2 pairs at 3.51 Å and in half of the Ag2–Cu1 pairs at 3.56 Å. The pairs that F bridges at over 140° are Cu–F–Cu at 3.67 Å (140°), all opposed.", "No state is clearly lower than this one, of those found from 31 collinear starts. The list's distances and energies, per magnetic atom, are from rougher runs with fewer k-points, on the structure to which parallel spins first relaxed. The order that ends lowest has all of Ag–Ag at 3.49 Å, half of Ag–Cu at 3.67 Å, all of Cu–Cu at 3.74 Å, all of Ag–Ag at 3.91 Å and all of Cu–Cu at 5.43 Å opposed. With the two compared states relaxed and with the full k-points, this state lies 7.2 meV per magnetic atom below parallel spins. The list leaves out further states, from +1.4 up. The atoms that count as magnetic here are 1/4 of the Ag and all of the Cu.", "The electrons with a U may settle in several states, and this is the lowest that a search found in this cell. The orbitals with a U have less symmetry than the starting structure, and the atoms were free to follow.", "The crystal has moments on Ag, which has no U, and in our tests on such compounds the gap in r²SCAN+U was typically a third of HSE06's.", "Its opposed moments are nearly equal and cancel, but no symmetry relates their sites, so its two spins' bands differ."]}}